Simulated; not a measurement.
{"formula": "LiInTe2", "space_group": "I-42d", "property": "lattice thermal conductivity", "of": {"temperature_K": 600}, "method": {"name": "the phonons' Boltzmann equation with three-phonon, four-phonon and isotope scattering, and wave-like tunnelling between branches, on forces from r²SCAN+rVV10", "program": "The DFT code, phono3py 4.13 and FourPhonon 1.3, with our own scripts for the force constants", "known_error": "In our tests near 300 K, some in PBEsol, crystals that were too anharmonic for this method or had imaginary modes came out at 0.3 to 4 times the measured value."}, "notes": ["The crystal is taken as perfectly ordered, and any mixing of its elements on one kind of site, as in a solid solution, would usually lower the conductivity, and greatly if their masses differ widely.", "Wavevectors q are in the reciprocal axes of the conventional cell.", "The values leave out spin–orbit coupling.", "The remaining notes are on the crystal's structure and ground state.", "The gap in r²SCAN+rVV10 is typically 20 to 30% too narrow, by our tests.", "With spin–orbit coupling a gap in r²SCAN+rVV10 is usually too narrow, so it needn't be nearer the real one than the gap without."], "caution": "Some of these results are doubtful; see the notes after them.", "values": {"conductivity_W_per_m_K": null}, "structure": {"cell": {"a": 6.441, "c": 12.598}, "sites": [["Li", "4a", 0, 0, 0], ["In", "4b", 0, 0, 0.5], ["Te", "8d", 0.2422, 0.25, 0.125]], "relaxed_in": "r²SCAN+rVV10", "starting_structure": "a calculated one from the Materials Project"}, "ground_state": {"method": "r²SCAN+rVV10", "program": "dft", "energy_above_hull_meV_per_atom": 0, "magnetic_order": "none"}, "notes_on_the_results": {"notes": ["The conductivity isn't settled, since in displacements as large as thermal motion's at 600 K the cubic forces are 33.4% of the harmonic ones, and we trust force constants of the lattice at rest only up to 30%. Its phonons' widths are on average 4.8% of their frequencies. The fitted force constants give no imaginary phonon.", "The solution itself came to 1.84 W/(m K), as a mean over directions. That and the figures below may be far off, and count as no values. In our tests, crystals that were too anharmonic mostly came out at 0.4 to 0.9 times their measured conductivities, but CuI at 4 times. The force constants were fitted to the forces in 140 randomly displaced supercells, with Born charges found by perturbation theory with r²SCAN.", "By direction, the solution came to 1.65 W/(m K) in the plane of a and b, and 2.21 along c.", "The heat capacity is 1.25 MJ/(m³ K). In displacements as large as classical thermal motion's, the cubic forces are 33% of the harmonic ones. The strongest bonds set that figure, which says little of a loosely held atom. Over all the modes, most of which carry little heat, the phonons' widths are on average 4.8% of their frequencies, and would be 1.0% without four-phonon scattering. Four-phonon collisions make 36% of the scattering of those that carry the heat.", "Half of the heat is carried by phonons below 24 cm⁻¹, and nine tenths below 55, in a spectrum that reaches 334 and whose widest gap runs from 179 to 308. Half is carried by free paths of over 49 nm, in modes that hold 0.94% of the heat capacity. Half is carried by phonons that are faster than 1.4 km/s, and half by those that live longer than 32 ps. These medians follow whichever modes still carry the heat, so more scattering can raise them.", "By frequency, in steps of 10 cm⁻¹ from zero, the shares of the heat are 13, 26, 29, 14, 5, 5 and 4%, with 4% above 70. By branch, counted from the lowest at each wavevector, the first 6 carry 30, 32, 20, 3, 2 and 3%, and the other 18 together 11%.", "These are the 8 modes with the largest shares of the heat on this mesh of 1,210 wavevectors, each with its number of equivalent wavevectors, its frequency, speed and lifetime, and their joint share: branch 2 at q = (1/11, 0, 0), ×4, 9 cm⁻¹, 1.8 km/s, 250 ps, 4.1%; branch 3 at q = (1/11, 0, 1/5), ×8, 22 cm⁻¹, 2.9 km/s, 39 ps, 3.2%; branch 2 at q = (1/11, 0, 1/5), ×8, 13 cm⁻¹, 1.8 km/s, 94 ps, 2.9%; branch 1 at q = (1/11, 0, 0), ×4, 7 cm⁻¹, 1.5 km/s, 220 ps, 2.6%; branch 3 at q = (1/11, 0, 0), ×4, 13 cm⁻¹, 2.7 km/s, 60 ps, 2.2%; branch 3 at q = (1/11, 1/11, 1/5), ×8, 27 cm⁻¹, 2.8 km/s, 33 ps, 2.2%; branch 1 at q = (0, 0, 1/5), ×2, 10 cm⁻¹, 1.8 km/s, 190 ps, 1.9%; branch 2 at q = (0, 0, 1/5), ×2, 10 cm⁻¹, 1.8 km/s, 190 ps, 1.9%. The modes nearest Γ also stand for the longer waves that the mesh misses, so their shares, and those of the lowest frequencies, depend on the mesh. The four-phonon rates are sampled at random, so the lifetime and share of a mode that is scattered mostly that way can be far off.", "It would be 67% higher without four-phonon scattering, 1% higher with one isotope of each element, and the same by relaxation times. Tunnelling between modes gives 5% of it, or 0.08 W/(m K), which is left out of the shares of the heat above. Our own correction for the longest sound waves, which phono3py's mesh samples poorly, gives 12% of the conductivity. In grains of 100 nm, whose walls scatter every phonon, it is 1.17 W/(m K), or 64% as much. That includes 0.08 W/(m K) of tunnelling, which was calculated again with the walls' scattering added to the modes' widths. Of the heat in those grains, tunnelling aside, half is carried below 29 cm⁻¹ and nine tenths below 64, and the lowest three branches carry 72%. With tunnelling, the conductivity within such a grain is 1.07 W/(m K) along a, 1.07 along b and 1.37 along c. Tunnelling isn't calculated again for the mean values without four-phonon scattering and with one isotope of each element, but is held at 0.08 W/(m K).", "By the fitted force constants, the lowest optical mode at Γ is 43 cm⁻¹, moving the atoms mostly perpendicular to c, with 75% of its kinetic energy on Te and 21% on In; and the lowest mode of the waves that double the cell, at q = (1/2, 0, 1/2), is 28 cm⁻¹, with 60% of its kinetic energy on Te and 39% on In. Under 40 cm⁻¹ the fit can be off by tens of cm⁻¹, and can hide a weak instability. A mode can be low because its atoms are heavy, so these shares needn't show which atom is held most loosely.", "At 600 K its phonons are strongly damped. Heat then also shifts their frequencies, which is left out, and can change the value by a third or more.", "A separate calculation of its harmonic spectrum, by frozen waves, found no imaginary mode at its own wavevectors."]}, "run_times": {"this_property": ["Drawing of randomly displaced supercells: 1 s on 4 vCPUs (AMD EPYC).", "r²SCAN+rVV10 single point, 128 runs: from 9 s (32 atoms, 9 k-points) to 27 s (40 atoms, 16 k-points) on 16 vCPUs (AMD EPYC), summing to 29 min.", "r²SCAN+rVV10 single point, 16 runs (24 atoms, 9 k-points): 18 to 28 s each on 4 vCPUs (AMD EPYC), summing to 6.4 min.", "r²SCAN DFPT permittivity and Born charges with their ground state (8 atoms, 75 k-points, further k-points of its own for the field's response): 1.9 min on 4 vCPUs (AMD EPYC 7R13).", "phono3py and FourPhonon, phonon Boltzmann transport with three-phonon scattering and randomly sampled four-phonon processes, after a fit of force constants to given forces (8 atoms, 1,210 three-phonon q-points): 2.9 min on 16 vCPUs (AMD EPYC).", "Together these used 9.0 vCPU-hours."]}}